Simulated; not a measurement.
{"formula": "LuPdCuCd", "space_group": "F-43m", "property": "optical response and colour of a metal", "method": {"name": "r²SCAN", "program": "dft", "known_error": "In our tests on 21 metals, its reflectance near 633 nm missed the measured one by 4 percentage points in the median, but by 19 to 28 in copper, TiN and AuAl₂, and in an earlier test by 38 in VN."}, "notes": ["The spectrum is that of independent particles, without local fields or spin–orbit coupling. The free electrons' damping isn't calculated, but taken as 0.1 eV. The transitions between bands are smeared by 0.1 eV, and their lifetimes, which would smooth peaks and dips, are left out.", "A reflectance is a flat surface's at normal incidence, and the colour is that of its mirror reflection in daylight. They and ε are means over polarisations. The film is free-standing and has that mean ε, and the sunlight is AM1.5G. The sphere is far smaller than the wavelength, and a value for a range is a mean over photon energy. The dip is the lowest clear local minimum from 390 to 750 nm, and its place is only rough.", "r²SCAN puts the filled d bands of Cu too high, so any transitions from them begin too low, in a true metal by some tenths of an eV.", "The lowest plasmon is taken as the first energy at which ε₁ rises through zero with an ε₂ under 2, or under 5 if that zero is sharp. The strongest peak of energy loss can lie far higher. Over 8 eV ε₁ often grazes zero, so the plasmon can be many eV wide, and another zero could have counted. Its energy hasn't been tested against measurement."], "structure": {"cell": {"a": 6.585}, "sites": [["Lu", "4a", 0, 0, 0], ["Pd", "4c", 0.25, 0.25, 0.25], ["Cu", "4d", 0.75, 0.75, 0.75], ["Cd", "4b", 0.5, 0.5, 0.5]], "relaxed_in": "r²SCAN", "starting_structure": "a calculated one from the Open Quantum Materials Database"}, "values": {"unscreened_plasma_energy_of_free_electrons_eV": 6.59, "lowest_plasmon_eV": 12.05, "interband_onset_eV": null, "reflectance_percent": {"450 nm": 29, "550 nm": 69, "633 nm": 85, "650 nm": 86}, "permittivity_at_633_nm": {"ε1": -11, "ε2": 3.3}, "dip_in_reflectance": {"wavelength_nm": 430, "reflectance_percent": 27}, "interband_ε2": {"0.5 eV": 102, "0.75 eV": 55, "1 eV": 20, "1.25 eV": 9.1, "1.5 eV": 5.1, "2 eV": 2.6, "3 eV": 5.2, "5 eV": 7.1}, "plasmonic_quality_−ε1/ε2_at_633_nm": 3.3, "colour_CIELAB": {"L*": 86, "a*": 4, "b*": 38, "C*": 38}, "sunlight_absorbed_by_an_opaque_piece_percent": 24, "daylight_through_a_10_nm_film_percent": 64, "absorption_of_a_small_sphere_in_water_um2_per_um3": {"400 to 700 nm": 40, "700 to 1350 nm": 1.7}, "mean_interband_ε2_from_800_to_2500_nm": 34}, "ground_state": {"method": "r²SCAN", "program": "dft", "energy_above_hull_meV_per_atom": 82, "magnetic_order": "none"}, "notes_on_the_results": {"notes": ["The mean ε₁ first rises through zero at 2.77 eV, but with an ε₂ of 4.2 that is too damped to count as a plasmon. With such a loss a zero counts only if its width is under a fifth of its energy, and this one's width is 0.97 eV. The lowest zero that is sharp, or has little loss, is the plasmon at 12.05 eV.", "Up to 8 eV, the mean ε₂ of the transitions between bands has local peaks of 9.4 at 3.8 eV and 6.9 at 6.5 eV. It is already over 1 at 0.3 eV, the lowest energy that is looked at, so no onset is given. A clear window, in which it stays under 1 just above the plasmon, is looked for only where the plasmon lies under 5 eV.", "Between 0.5 and 5 eV, a small sphere of it in water absorbs with its most prominent peak at 2.33 eV, where its cross-section for each volume is 74 μm² per μm³ and ε is −4.0 + 3.3i. The sphere's plasmon needs ε₁ near −3.5 and a small ε₂."]}, "run_times": {"this_property": ["r²SCAN single point with independent-particle optics (4 atoms, 1,024 k-points, 75 bands, k·p interpolation between the k-points): 47 s on 4 vCPUs (Intel Xeon)."]}}